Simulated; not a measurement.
{"formula": "Sn4Te5", "space_group": "P-3m1", "property": "surface energy and work function", "of": {"face": "(0 0 0 1)", "termination": "Te, with Sn at 1.59 Å beneath it as cut"}, "method": {"name": "r²SCAN+rVV10 on a slab", "program": "dft", "known_error": "In our r²SCAN tests, work functions were 0.2 eV too low on average and up to 0.7 (37 faces of 16 crystals), and five elements' mean surface energies within 21% of measurement; compounds' are untested."}, "notes": ["The surface stress is rough: in our test on one face of a metal, it went from 0.8 to 1.9 N/m with the mesh and the thickness.", "Layers, chains or molecules can stay where the learned potential left them, with forces under the limit, so the outer atoms' moves are unsure.", "The cut breaks no bond between nearest neighbours.", "The slab is bare and stoichiometric. A learned potential (PET-OMat) chose its cut and starting positions, from which r²SCAN+rVV10 relaxed it. A reconstruction may have been missed, and no other thickness was tried.", "The values leave out spin–orbit coupling."], "structure": {"cell": {"a": 4.335, "c": 17.593}, "sites": [["Sn", "2c", 0, 0, 0.3256], ["Sn", "2d", "1/3", "2/3", 0.1074], ["Te", "1a", 0, 0, 0], ["Te", "2d", "1/3", "2/3", 0.4159], ["Te", "2d", "1/3", "2/3", 0.794]], "relaxed_in": "r²SCAN+rVV10", "starting_structure": "a guess, made by putting other elements into another crystal's structure, and relaxing or resizing it with learned potentials", "slab": {"atoms": 9, "thickness_A": 17.6, "surface_cell": {"a": 4.33, "b": 4.33, "gamma": 120.0}}}, "values": {"surface_energy_J_per_m2": 0.17, "cleavage_energy_meV_per_A2": 21.3, "work_function_eV": 5.04, "tensile_surface_stress_averaged_over_directions_N_per_m": 0.3, "outer_atoms_move_out_from_slab_middle_A": {"Te": -0.02}}, "ground_state": {"method": "r²SCAN+rVV10", "program": "dft", "energy_above_hull_meV_per_atom": 0, "magnetic_order": "none"}, "run_times": {"this_property": ["The learned potential PET-OMat, first guess at the structure, which DFT may not use (9 atoms): 7 s on 4 vCPUs (AMD EPYC).", "The learned potential PET-OMat, screening and relaxations of candidate slabs, 3 runs (at most 112 atoms): from 62 s (1 face) to 4.5 min (14 faces) on 16 vCPUs, summing to 7.3 min.", "r²SCAN+rVV10 relaxation in a fixed cell, 5 runs (cell with vacuum): from 6 s (9 atoms, 81 k-points, 6 steps) to 1.7 min (27 atoms, 27 k-points, 7 steps) on 16 vCPUs, summing to 5.0 min.", "r²SCAN+rVV10 single point (9 atoms, 169 k-points, cell with vacuum): 29 s on 4 vCPUs (Intel Xeon).", "r²SCAN+rVV10 single point, 8 runs: from 15 s (9 atoms, 676 k-points) to 3.9 min (54 atoms, 26 k-points, cell with vacuum) on 16 vCPUs, summing to 10 min.", "Together these used 6.0 vCPU-hours.", "These runs were for 5 cuts of its faces together."]}}